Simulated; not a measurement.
{"formula": "Rb2TiCl6", "space_group": "Fm-3m", "property": "phonon spectrum", "method": {"name": "harmonic phonons by finite displacements in r²SCAN+rVV10", "program": "The DFT code for the forces and phonopy 4.13 for the interpolation, with our own scripts for the force constants and sums", "known_error": "In our tests of r²SCAN on insulators without moments, the highest optical frequency at Γ, without any longitudinal shift, was typically 1.3% from the measured one (91 crystals) and the entropy at 298 K 1.2% (62), with nine in ten within about 6 and 4%, but one soft polar mode was 30% too low."}, "notes": ["The force constants are from frozen waves at 6 distinct wavevectors, on a superlattice that is at least 19 Å across.", "The LO–TO splitting is from Born charges and ε∞ found by perturbation theory with r²SCAN.", "The optical frequencies at Γ are without the shift of the longitudinal modes.", "The sums over the modes are given whether or not the crystal survives to each temperature, and leave out anharmonicity and thermal expansion.", "An instability between the calculated wavevectors could be missed, as could a weak one to a uniform strain.", "The Debye temperature is that of a Debye spectrum with the same mean frequency, and can lie far from the usual one, which rests on the sound waves.", "The dispersion's lines are in the reciprocal axes of the conventional cell, and run from Γ up to the wave that doubles the primitive cell. A point with * is interpolated, which is least sure for the lowest branches, and can make a real mode imaginary. At ζ = 0 the longitudinal modes have their shift for that direction.", "The remaining notes are on the crystal's structure and ground state.", "The gap of a halide in r²SCAN+rVV10 is typically 25 to 35% too narrow, by our tests."], "structure": {"cell": {"a": 9.847}, "sites": [["Rb", "8c", 0.25, 0.25, 0.25], ["Ti", "4a", 0, 0, 0], ["Cl", "24e", 0.2384, 0, 0]], "relaxed_in": "r²SCAN+rVV10", "starting_structure": "a measured one from the Crystallography Open Database"}, "values": {"has_imaginary_modes": false, "highest_frequency_cm-1": 390, "optical_frequencies_at_gamma_cm-1": [51, 51, 51, 65, 65, 65, 79, 79, 79, 115, 115, 115, 190, 190, 190, 190, 190, 190, 239, 239, 330, 333, 333, 333], "highest_longitudinal_frequency_at_gamma_cm-1": 389, "frequencies_at_zone_boundary_cm-1": {"L": [35, 35, 54, 54, 62, 70, 76, 76, 78, 80, 80, 83, 106, 124, 124, 184, 184, 185, 185, 187, 199, 252, 252, 316, 316, 325, 390], "X": [50, 50, 53, 55, 55, 62, 76, 76, 80, 82, 92, 92, 120, 120, 120, 180, 180, 188, 188, 189, 191, 241, 273, 323, 336, 336, 347]}, "dispersion_cm-1": {"(ζ, 0, 0)": {"ζ = 0": [0, 0, 0, 52, 52, 52, 65, 65, 65, 79, 79, 92, 115, 115, 115, 190, 190, 190, 190, 190, 199, 239, 239, 330, 333, 333, 389], "ζ = 1/2": [33, 33, 49, 52, 60, 60, 64, 71, 71, 81, 81, 91, 117, 118, 118, 185, 185, 189, 189, 190, 194, 240, 254, 326, 335, 335, 371], "ζ = 1": [50, 50, 53, 55, 55, 62, 76, 76, 80, 82, 92, 92, 120, 120, 120, 180, 180, 188, 188, 189, 191, 241, 273, 323, 336, 336, 347]}, "(ζ, ζ, 0)": {"ζ = 0": [0, 0, 0, 52, 52, 52, 65, 65, 65, 79, 79, 92, 115, 115, 115, 190, 190, 190, 190, 190, 199, 239, 239, 330, 333, 333, 389], "ζ = 1/2": [33, 46, 54, 59, 60, 67, 67, 72, 76, 81, 82, 87, 113, 119, 124, 184, 185, 185, 185, 190, 196, 250, 252, 316, 325, 338, 376], "ζ = 1": [50, 50, 53, 55, 55, 62, 76, 76, 80, 82, 92, 92, 120, 120, 120, 180, 180, 188, 188, 189, 191, 241, 273, 323, 336, 336, 347]}, "(ζ, ζ, ζ)": {"ζ = 0": [0, 0, 0, 52, 52, 52, 65, 65, 65, 79, 79, 92, 115, 115, 115, 190, 190, 190, 190, 190, 199, 239, 239, 330, 333, 333, 389], "ζ = 1/4*": [24, 24, 47, 57, 57, 61, 64, 67, 67, 81, 81, 91, 111, 120, 120, 186, 186, 188, 188, 188, 199, 245, 245, 326, 326, 327, 390], "ζ = 1/2": [35, 35, 54, 54, 62, 70, 76, 76, 78, 80, 80, 83, 106, 124, 124, 184, 184, 185, 185, 187, 199, 252, 252, 316, 316, 325, 390]}}, "density_of_states": {"bin_width_cm-1": 20, "percent_of_modes": [0, 4, 13, 17, 10, 6, 5, 0, 0, 22, 0, 0, 6, 1, 0, 1, 10, 1, 2, 1]}, "mean_frequency_cm-1": 153, "mean_frequency_by_element_cm-1": {"Rb": 65, "Ti": 244, "Cl": 167}, "debye_temperature_of_the_mean_frequency_K": 293, "widest_gap_cm-1": 56, "branch_groups": [{"branches": 12, "range_cm-1": [0, 92], "kinetic_energy_percent": {"Rb": 49, "Cl": 45}}, {"branches": 3, "range_cm-1": [106, 124], "kinetic_energy_percent": {"Cl": 98}}, {"branches": 6, "range_cm-1": [180, 199], "kinetic_energy_percent": {"Cl": 89, "Ti": 11}}, {"branches": 2, "range_cm-1": [239, 273], "kinetic_energy_percent": {"Cl": 99}}, {"branches": 4, "range_cm-1": [316, 390], "kinetic_energy_percent": {"Cl": 59, "Ti": 41}}], "zero_point_energy_meV_per_atom": 28.4, "vibrational_free_energy_meV_per_atom": {"50 K": 27, "100 K": 21, "200 K": -3, "298 K": -38, "600 K": -189, "1000 K": -449}, "vibrational_entropy_J_per_K_mol_atoms": {"50 K": 6.7, "100 K": 16.1, "200 K": 29.8, "298 K": 38.9, "600 K": 55.8, "1000 K": 68.4}, "isochoric_heat_capacity_J_per_K_mol_atoms": {"50 K": 10.2, "100 K": 17.0, "200 K": 22.0, "298 K": 23.5, "600 K": 24.6, "1000 K": 24.8}, "isochoric_specific_heat_at_298_K_J_per_g_K": 0.49, "mean_on_site_force_constant_N_per_m": {"Rb": 24, "Ti": 208, "Cl": 75}, "rms_displacement_along_one_axis_at_298_K_Å": {"Rb": 0.165, "Ti": 0.132, "Cl": 0.157}, "rms_displacement_along_one_axis_at_0_K_Å": {"Rb": 0.058, "Ti": 0.05, "Cl": 0.064}}, "ground_state": {"method": "r²SCAN+rVV10", "program": "dft", "energy_above_hull_meV_per_atom": 0, "magnetic_order": "none"}, "notes_on_the_results": {"notes": ["The zone's boundary is listed only where a wave doubles the cell. The softest mode there has 46% of its kinetic energy on Cl, 39% on Rb and 14% on Ti, and moves the atoms mostly across the wavevector. Ti moves furthest."]}, "run_times": {"this_property": ["r²SCAN+rVV10 single point (9 atoms, 128 k-points): 8 s on 4 vCPUs (AMD EPYC).", "r²SCAN+rVV10 single point, 22 runs: from 9 s (9 atoms, 128 k-points) to 39 s (36 atoms, 32 k-points) on 16 vCPUs (AMD EPYC), summing to 7.9 min.", "r²SCAN DFPT permittivity and Born charges with their ground state (9 atoms, 4×4×4 k-mesh, further k-points of its own for the field's response): 21 s on 4 vCPUs (AMD EPYC).", "phonopy, phonon spectrum and thermal properties from given force constants (9 atoms): 2 s on 4 vCPUs (AMD EPYC).", "phonopy, phonon density of states from given force constants (9 atoms): 2 s on 4 vCPUs (AMD EPYC).", "phonopy, phonon dispersion from given force constants (9 atoms): 2 s on 4 vCPUs (AMD EPYC).", "Together these used 2.1 vCPU-hours."]}}